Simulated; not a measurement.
{"formula": "Bi2FeAlO6", "space_group": "R3", "property": "band gap and magnetic moments under pressure", "method": {"name": "r²SCAN+U (U = 2.5 eV on Fe), from cells of slightly less and more volume with the shape and atoms relaxed, at 0 K", "program": "dft", "known_error": "In our tests of r²SCAN on nine mostly stiff crystals without moments, the gap's dE/d ln V was on average 1.0 eV from the measured one and its dE/dP 7 meV per GPa, though a soft crystal's error per GPa can be many times that, and those tests say nothing of a magnet's slopes."}, "notes": ["The slopes leave out spin–orbit coupling, which can change them.", "The remaining notes are on the crystal's structure and ground state.", "In our tests on oxides, the gap in r²SCAN with a U missed measured ones by 0.5 eV on average, and was about as often too wide as too narrow.", "r²SCAN+U can choose the wrong magnetic order, or give one to a crystal that really has none."], "caution": "Some of these results are doubtful; see the notes after them.", "values": {"gap_slope_with_pressure_meV_per_GPa": -7.3, "gap_slope_with_log_volume_eV": 0.85, "least_direct_gap_slope_with_log_volume_eV": 0.49, "log_moment_slope_with_log_volume": 0.01, "hydrostatic_bulk_modulus_GPa": 116}, "structure": {"cell": {"a": 5.488, "c": 13.665}, "sites": [["Bi", "3a", 0, 0, 0], ["Bi", "3a", 0, 0, 0.4974], ["Fe", "3a", 0, 0, 0.2234], ["Al", "3a", 0, 0, 0.7188], ["O", "9b", 0.1143, 0.7755, 0.7861], ["O", "9b", 0.124, 0.3573, 0.2907]], "relaxed_in": "r²SCAN+U (U = 2.5 eV on Fe)", "starting_structure": "a calculated one from the Open Quantum Materials Database"}, "ground_state": {"method": "r²SCAN+U", "program": "dft", "energy_above_hull_meV_per_atom": 45, "band_gap_eV": 2.53, "band_gap_with_spin_orbit_eV": 2.45, "magnetic_order": "antiferromagnetic"}, "notes_on_the_results": {"notes": ["With 2% less and more volume (steps of 0.02 in ln V), and the shape and atoms relaxed, in the same magnetic order, the pressure changes by +2.50 and −2.13 GPa, which is a bulk modulus of 116 GPa. Each 1% of volume changes a by 0.25% and c by 0.51%.", "The r²SCAN+U gap changes by −17 meV when squeezed and by +17 meV when stretched, so dE/d ln V is 0.85 eV and dE/dP is −7.3 meV per GPa.", "The least direct gap changes by −11 meV when squeezed and by +9 meV when stretched, so its dE/d ln V is 0.49 eV and its dE/dP is −4.2 meV per GPa.", "The integral of the spin density's size, which is 0.50 μB per atom, changes by −0.03% when squeezed and by +0.03% when stretched, so d ln m/d ln V is 0.01.", "A slope of under 1 eV in the volume is within the method's error, so even its sign is unsure."]}, "run_times": {"this_property": ["r²SCAN+U relaxation in a fixed cell, 9 runs (20 atoms, 150 k-points, spin-polarised): from 45 s (3 steps) to 81 s (5 steps) on 16 vCPUs (AMD EPYC), summing to 10 min.", "r²SCAN+U single point with band energies, 3 runs (20 atoms, 150 k-points, spin-polarised): from 26 s (bands at 65 k-points) to 51 s (bands at 97 k-points) on 16 vCPUs (AMD EPYC), summing to 2.1 min.", "Together these used 3.2 vCPU-hours."]}}